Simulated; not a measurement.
{"formula": "CHN5O3", "space_group": "Cc", "property": "relaxed structure and formation energy", "method": {"name": "r²SCAN+rVV10", "program": "dft", "known_error": "On molecular and organic crystals with hydrogen in our tests, none with a Hubbard U, it put 14 formation energies 0.1 eV per atom below their measured enthalpies, and made volumes 5% too small, on average. Its competing phases and elements may have used any of our builds. Put on one zero, their energies agreed within 0.13 meV per atom in nine of ten, but about one magnetic run in fifty ended in another state."}, "notes": ["The hull is built from a list of measured and predicted phases of these elements, in the same method. Most of those were relaxed by a learned potential and then loosely by DFT, which in a few left the potential's cell as it was.", "The cohesive energy is relative to free atoms, and not to free molecules.", "An organic compound can lie far above the hull and still keep, since its bonds change only over high barriers.", "A label such as N1 counts that element's sites, in the structure's order.", "The formation energy is relative to graphite, H₂ molecules, N₂ molecules and O₂ molecules.", "Our list of phases has no other structure of this formula, so none was compared.", "In a crystal of molecules, the gap in r²SCAN+rVV10 was typically 35 to 45% narrower than by G₀W₀ in our tests."], "structure": {"cell": {"a": 7.875, "b": 8.96, "c": 6.082, "beta": 99.42}, "sites": [["C", "4a", 0, 0.1403, 0], ["H", "4a", 0.0238, 0.3809, 0.2814], ["N", "4a", 0.1802, 0.13, 0.9855], ["N", "4a", 0.2451, 0.399, 0.4515], ["N", "4a", 0.2659, 0.2809, 0.5833], ["N", "4a", 0.3856, 0.4538, 0.3943], ["N", "4a", 0.4322, 0.2542, 0.6141], ["O", "4a", 0.0925, 0.4593, 0.3812], ["O", "4a", 0.2244, 0.027, 0.8769], ["O", "4a", 0.274, 0.2263, 0.0809]], "relaxed_in": "r²SCAN+rVV10", "before_relaxation": {"source": "a measured one from the Crystallography Open Database", "space_group": "Cc", "cell": {"a": 7.995, "b": 9.14, "c": 6.227, "beta": 99.58}, "sites": [["C", "4a", 0, 0.1411, 0], ["H", "4a", 0.0418, 0.395, 0.3047], ["N", "4a", 0.1788, 0.1306, 0.9856], ["N", "4a", 0.2502, 0.396, 0.457], ["N", "4a", 0.272, 0.282, 0.5882], ["N", "4a", 0.3872, 0.4504, 0.3964], ["N", "4a", 0.4371, 0.2558, 0.6159], ["O", "4a", 0.0969, 0.4567, 0.393], ["O", "4a", 0.2219, 0.03, 0.8776], ["O", "4a", 0.2726, 0.2231, 0.0828]]}}, "values": {"formation_energy_eV_per_atom": 0.072, "energy_above_hull_meV_per_atom": 694, "cohesive_energy_eV_per_atom": 4.18, "band_gap_eV": 3.42, "gap_is_direct": false, "least_direct_gap_eV": 3.48, "density_g_per_cm3": 2.06, "volume_Å3_per_atom": 10.59, "magnetic_order": "none", "dimensions_of_bonding": 0, "is_polar": true, "nearest_neighbours_Å": {"H–O": 1.02, "N–O": 1.22, "N–N": 1.31, "C–N": 1.32}, "neighbours": {"C": "3 N (1 at 1.32, 1 at 1.33 and 1 at 1.44 Å)", "H": "1 O at 1.02 Å, facing 1 N at 1.67 Å (O–H···N 174°)", "N1": "2 O at 1.22 Å (126° apart) and 1 C at 1.44 Å", "N2": "2 N at 1.31 and 1.32 Å and 1 O at 1.32 Å", "N3": "2 N at 1.31 and 1.32 Å (105° apart)", "N4 and N5": "1 N at 1.31 Å and 1 C at 1.32 to 1.33 Å (N–N–C 100 to 106°)", "O1": "1 H at 1.02 Å and 1 N at 1.32 Å", "O2 and O3": "1 N at 1.22 Å"}, "lowest_mixture_of_other_formulas": [{"formula": "N2", "space_group": "P4_2/mnm", "share_of_atoms": 0.48, "formation_energy_eV_per_atom": -0.047, "structure_is_from": "the Materials Project"}, {"formula": "CO2", "space_group": "Pa-3", "share_of_atoms": 0.3, "formation_energy_eV_per_atom": -1.384, "structure_is_from": "the Materials Project"}, {"formula": "(H3O)NO3·2H2O", "space_group": "P2_12_12_1", "share_of_atoms": 0.14, "formation_energy_eV_per_atom": -0.889, "structure_is_from": "the Materials Project"}, {"formula": "(H3O)NO3", "space_group": "Pna2_1", "share_of_atoms": 0.08, "formation_energy_eV_per_atom": -0.743, "structure_is_from": "the Materials Project"}], "energy_above_that_mixture_meV_per_atom": 694}, "measured": ["Measured at 173 K: a = 7.995 Å, b = 9.140 Å, c = 6.227 Å and β = 99.58° (Journal of the American Chemical Society, 2010; COD 4103597). The relaxed volume is 5.7% smaller. In the measured cell, the relaxed fractional coordinates put every atom but H within 0.06 Å of its measured place, and every H within 0.21 Å. A measured place of H is often rough, above all where it was found with X-rays, which hardly see H and put it too near the atom that it is bonded to.", "Measured: volume 11.22 Å³/atom (173 K, diffraction)."], "notes_on_the_results": {"notes": ["DFT reaches this structure both by itself and after a learned potential has taken the relaxation's first steps. No distortion of lower symmetry was looked for, except any that an order of spins or orbitals brings, so the crystal may be unstable against one.", "Its volume ends 6% smaller than in the measured structure from which it began. The calculation leaves out thermal and zero-point expansion.", "The strongest bonds, judged by their lengths, form separate CHN₅O₃ groups, and the shortest contact between those is H–N at 1.67 Å. Between atoms other than H it is N–O at 2.69 Å.", "No moments survive from a start with parallel spins.", "The band gap is indirect, from a point near k = (0.46, 0, 0.24) to a point near k = (0.81, 0, −0.21). The least direct gap lies at the zone-boundary point k = (0.5, 0.5, 0). Here k is in the reciprocal axes of the conventional cell."]}, "run_times": {"relaxation_and_ground_state": ["r²SCAN+rVV10 single point, 2 runs (20 atoms, spin-polarised): 7 s (45 k-points) and 8 s (48 k-points) on 16 vCPUs (AMD EPYC).", "r²SCAN+rVV10 relaxation, 5 runs (20 atoms): from 7 s (45 k-points, 2 steps) to 17 s (48 k-points, 14 steps) on 16 vCPUs (AMD EPYC), summing to 57 s.", "r²SCAN+rVV10 single point with band energies, 2 runs (20 atoms, 45 k-points): 9 s (bands at 49 k-points) and 12 s (bands at 102 k-points) on 16 vCPUs (AMD EPYC).", "r²SCAN+rVV10 single point with band energies (20 atoms, 45 k-points, bands at 15 k-points): 15 s on 4 vCPUs (AMD EPYC).", "Together these used 26 vCPU-minutes."]}}